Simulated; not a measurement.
{"formula": "TmAc2ScS6", "space_group": "P2_1/c", "property": "band gap", "method": {"name": "HSE06, without phonons or spin–orbit coupling, but for the values that name the coupling", "program": "our DFT code", "known_error": "In our tests on six semiconductors with 4f electrons in the core, HSE06's gap was narrower than the measured one, mostly an edge of absorption, by 0.35 eV on average and by up to 0.6."}, "notes": ["Real 4f levels can lie within the gap, and absorb light below it.", "The remaining notes are on the crystal's structure and ground state.", "Tm is calculated as trivalent, with its 4f electrons held in the core, so their moment and levels are left out. Its PAW file is pslibrary's, regenerated with an added f projector that was set by agreement with VASP.", "Tm's empty 4f level may really lie below the conduction band, and narrow the gap.", "The ground state's values with spin–orbit coupling are our DFT code's without it, plus the changes that VASP finds in r²SCAN, since our DFT code can't add it with our PAW files that hold 4f electrons in the core."], "values": {"band_gap_eV": 3.13, "gap_type": "direct", "valence_top_at": "Γ", "conduction_bottom_at": "Γ", "least_direct_gap_eV": 3.13, "band_gap_with_spin_orbit_eV": 3.08, "least_direct_gap_with_spin_orbit_eV": 3.08}, "structure": {"cell": {"a": 6.805, "b": 7.369, "c": 11.996, "beta": 124.31}, "sites": [["Tm", "2a", 0, 0, 0], ["Sc", "2d", 0.5, 0, 0.5], ["Ac", "4e", 0.2778, 0.0855, 0.7504], ["S", "4e", 0.1468, 0.0286, 0.255], ["S", "4e", 0.2452, 0.6889, 0.054], ["S", "4e", 0.3731, 0.1965, 0.0553]], "relaxed_in": "r²SCAN", "starting_structure": "a calculated one from the Alexandria database"}, "ground_state": {"method": "r²SCAN", "program": "our DFT code", "energy_above_hull_meV_per_atom": 0, "band_gap_eV": 2.48, "band_gap_with_spin_orbit_eV": 2.42, "magnetic_order_without_4f_moments": "none"}, "notes_on_the_results": {"notes": ["The gap with spin–orbit coupling is HSE06's, less the 0.05 eV that the coupling takes from the gap in VASP's r²SCAN on this structure. That is only an estimate. The least direct gap with it is estimated in the same way. The coupling can't be added in our DFT code, since our PAW files with 4f electrons in the core are only scalar-relativistic."]}, "run_times": {"this_property": ["Our DFT code, HSE06 single point with band energies (20 atoms, 18 k-points, bands at 7 k-points): 7.6 min on 32 vCPUs (AMD EPYC)."]}}